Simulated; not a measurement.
{"material": "amorphous SiO₂/largely crystalline HfO₂ with an oxide layer of 75% Ba and 25% La", "family": "dipole layers between amorphous silica and largely crystalline hafnia", "design": {"dopant": "Ba", "codopant": "La", "share": 25}, "added_cations_1e14_per_cm2": {"Ba": 5.44, "La": 1.81}, "method": "Learned potentials made this structure. NEP89 quenched the two films, and PET-MAD relaxed them, and then, with every mass set to 25 u, melted the middle of the stack at 5000 K, held it at 3200 K for 4.5 ps, cooled it to 1400 K in 9 ps and then to 100 K, and relaxed it. r²SCAN at 500 eV (PAW, Γ point, dipole correction) then relaxed it for up to 12 steps, towards 0.12 eV/Å. Atoms tagged 0 stayed where the potentials put them, and those tagged 2 moved as one body. The undoped stacks' and crystalline oxides' values were calculated beforehand in the DFT code, with the same PAW files. A threshold shift is the vacuum step of a blank, which is the same stack with a layer of HfO₂, less this stack's.", "check_against_measurements": "This method missed its check: for six elements, differences between mean shifts were 0.32 V off, where 0.25 was allowed and predicting no change gives 0.44. That supports a large change's direction, and not its size. The other quantities are unchecked. No measured shift was compared for Ba.", "limits": "There is no silicon channel, gate metal or fixed charge, and the layer was put at the interface by hand. The potentials have no explicit long-range electrostatics. PET-MAD's energies favour large dipoles more than r²SCAN's do, so it probably exaggerates differences between layers. The slab's free faces can set its gap. The melt's height is fixed by an assumed volume for each oxide, which the added thickness mostly repeats.", "note": "This is one small glass. Its step scatters from glass to glass by 0.6 to 1.2 V, depending on the layer, so only the mean of many is a prediction. A state's shares are as the DFT code divides it among the atoms, and another division would give other shares.", "zero_of_the_shifts": "The blank only adds HfO₂ to HfO₂, which should shift nothing, yet its vacuum step lies 0.26 ± 0.05 V from that of the stack with no layer, for an unknown cause. So the zero of these shifts is unsure by about that much, and those from the blank were mostly more negative than the measured ones.", "threshold_shift_of_all_cells_V": {"mean": -1.266, "standard_error": 0.076, "cells": 128, "mean_from_the_stack_with_no_layer": -1.001}, "r2SCAN": {"vacuum_step_hafnia_less_silica_eV": 0.359, "slab_gap_eV": 3.561, "highest_filled_state_shares": {"O": 0.95, "Si": 0.0, "Hf": 0.05, "Ba": 0.0, "La": 0.0}, "lowest_empty_state_shares": {"O": 0.68, "Si": 0.24, "Hf": 0.0, "Ba": 0.08, "La": 0.0}, "threshold_shift_V": -1.852, "largest_force_left_eV_per_angstrom": 0.078, "dopants": {"Ba": {"effective_coordination_number": 4.71, "oxygen_bond_angstrom": 2.668, "share_of_its_oxygens_on_Si": 0.64, "share_of_its_oxygens_on_Hf": 0.4}, "La": {"effective_coordination_number": 5.34, "oxygen_bond_angstrom": 2.432, "share_of_its_oxygens_on_Si": 0.42, "share_of_its_oxygens_on_Hf": 0.75}}, "Si_O_Si_bridges": 40, "oxygens_on_one_Si": 16, "O_O_bonds": 0}, "HSE06_on_that_structure": {"vacuum_step_hafnia_less_silica_eV": 0.291, "slab_gap_eV": 4.538}, "structure_from_the_learned_potentials": {"cell_angstrom": [10.5, 10.5, 30.0], "elements": "O Si Si O O Si Si O O Si O O Si O O O O O Si O O O O O O O O O Si O O Si O O O Si Si O O O Si O O O Si O O Si O O Si Si Si O Si O O O O Si O O Si Si Si O Si Si O O O O Hf Hf O Hf Hf O O O Hf Hf O O O O O O O O O O Hf O O O Hf Hf Hf O O O O O O Hf O Hf O O O O O O O O O Hf Hf Hf O O O Hf O O O Hf O O Hf Hf Hf O O Hf O O Hf O O Hf O Hf O Ba O Ba O O O Ba La O Ba Ba O O Ba O La", "tags": "10001011111010010011000010101010111011110000100001011100011010100010011012111211221212221212222112122111222112121122222121111112121121222211112211111111111111111", "positions_angstrom": [[0.419, 10.382, 10.264], [2.773, 7.508, 6.24], [5.548, 6.995, 7.044], [3.584, 1.217, 7.985], [2.224, 1.803, 10.361], [3.217, 6.475, 8.751], [10.484, 6.482, 10.32], [0.755, 3.581, 12.758], [3.331, 10.228, 10.201], [4.264, 5.228, 11.274], [7.469, 2.675, 9.521], [2.497, 7.604, 7.84], [1.876, 0.262, 10.952], [8.548, 8.969, 6.082], [0.393, 4.509, 6.819], [1.941, 10.496, 12.499], [6.854, 7.806, 7.556], [10.115, 5.268, 9.182], [3.557, 1.248, 9.571], [2.074, 5.746, 13.738], [9.142, 8.653, 8.653], [6.147, 5.694, 6.283], [2.276, 0.732, 5.853], [8.913, 0.657, 7.62], [1.017, 5.733, 11.269], [10.33, 0.14, 5.475], [7.495, 5.919, 12.971], [8.212, 4.478, 7.526], [6.028, 5.674, 13.68], [4.796, 1.503, 5.703], [6.835, 1.673, 13.348], [2.027, 4.667, 6.773], [3.448, 6.334, 10.364], [6.02, 4.111, 14.168], [4.949, 1.956, 10.031], [0.05, 9.358, 9.073], [5.901, 3.215, 9.552], [9.205, 6.754, 11.32], [4.965, 6.01, 12.485], [10.281, 6.093, 16.517], [6.69, 4.342, 6.983], [7.545, 0.778, 5.359], [4.416, 7.71, 6.088], [2.776, 3.269, 6.363], [3.987, 9.391, 17.153], [5.593, 3.934, 8.126], [2.401, 5.958, 5.805], [9.656, 5.201, 7.634], [9.346, 6.672, 7.024], [4.324, 9.468, 18.792], [8.824, 0.057, 6.087], [1.69, 4.868, 12.486], [8.547, 7.18, 12.786], [0.614, 7.87, 9.749], [1.202, 10.078, 6.18], [2.55, 5.073, 8.261], [4.798, 6.534, 8.405], [7.938, 8.642, 12.849], [5.528, 4.38, 10.622], [6.364, 1.635, 6.116], [8.56, 3.194, 14.564], [6.475, 1.238, 7.698], [6.971, 2.758, 14.568], [3.366, 1.736, 6.47], [7.773, 1.135, 8.682], [0.888, 9.844, 7.771], [9.115, 6.79, 15.672], [8.456, 7.984, 7.348], [6.737, 3.186, 5.871], [3.127, 4.224, 11.848], [7.734, 0.175, 9.921], [1.851, 8.677, 5.587], [1.162, 3.356, 20.353], [4.562, 2.157, 24.215], [1.69, 2.118, 18.693], [8.291, 3.332, 20.546], [9.821, 6.06, 19.271], [2.81, 1.009, 24.639], [10.021, 2.132, 20.566], [3.252, 0.386, 17.114], [2.808, 10.074, 23.112], [6.314, 10.073, 23.11], [0.569, 4.485, 18.717], [4.561, 3.41, 22.633], [6.112, 7.127, 20.554], [6.313, 8.7, 24.58], [9.812, 8.699, 24.591], [8.072, 8.662, 22.629], [5.605, 6.832, 14.719], [2.809, 6.261, 24.64], [6.288, 9.691, 20.993], [4.561, 0.685, 22.824], [9.809, 4.819, 23.116], [8.061, 5.938, 22.82], [6.312, 1.008, 24.638], [0.822, 10.31, 15.355], [7.961, 8.478, 20.454], [4.561, 7.408, 24.212], [4.545, 8.436, 20.59], [1.053, 8.662, 22.629], [8.063, 3.412, 22.632], [2.873, 7.423, 20.323], [6.386, 4.282, 20.934], [3.128, 8.218, 16.548], [1.06, 0.689, 22.823], [2.808, 4.821, 23.118], [4.56, 5.935, 22.826], [9.56, 0.558, 19.346], [8.161, 4.49, 18.857], [6.313, 3.45, 24.586], [1.116, 2.638, 15.956], [8.063, 0.688, 22.82], [7.782, 1.754, 19.504], [4.759, 4.528, 18.938], [1.06, 3.41, 22.636], [2.807, 8.701, 24.58], [6.311, 6.26, 24.639], [8.063, 2.155, 24.214], [6.311, 4.822, 23.115], [4.401, 3.393, 20.524], [4.562, 8.66, 22.629], [9.689, 1.218, 17.381], [4.756, 1.726, 19.38], [6.494, 7.512, 16.326], [9.784, 7.364, 20.816], [2.772, 2.092, 20.921], [9.729, 9.831, 20.963], [8.063, 7.408, 24.211], [2.845, 9.867, 20.995], [9.807, 3.448, 24.59], [2.959, 0.734, 19.474], [1.161, 0.923, 16.92], [1.058, 7.409, 24.213], [2.773, 4.593, 20.918], [9.808, 6.256, 24.641], [9.811, 10.07, 23.114], [9.811, 1.004, 24.641], [1.059, 5.936, 22.825], [1.078, 8.477, 20.384], [8.092, 9.741, 18.869], [8.437, 8.256, 16.042], [6.424, 5.66, 19.199], [2.811, 3.45, 24.591], [1.06, 2.155, 24.218], [7.79, 5.868, 15.919], [6.241, 10.206, 11.746], [8.048, 7.036, 18.903], [1.95, 8.156, 14.255], [0.746, 7.341, 18.784], [5.502, 6.735, 17.77], [9.601, 6.962, 14.06], [2.739, 5.966, 17.919], [9.668, 3.723, 16.639], [5.53, 9.394, 16.512], [8.86, 0.01, 14.866], [8.89, 3.595, 11.989], [1.029, 10.147, 18.986], [9.852, 4.675, 20.964], [2.502, 2.149, 13.899], [6.679, 2.097, 16.022], [6.36, 0.821, 18.008]]}, "structure_after_r2SCAN": {"cell_angstrom": [10.5, 10.5, 30.0], "elements": "O Si Si O O Si Si O O Si O O Si O O O O O Si O O O O O O O O O Si O O Si O O O Si Si O O O Si O O O Si O O Si O O Si Si Si O Si O O O O Si O O Si Si Si O Si Si O O O O Hf Hf O Hf Hf O O O Hf Hf O O O O O O O O O O Hf O O O Hf Hf Hf O O O O O O Hf O Hf O O O O O O O O O Hf Hf Hf O O O Hf O O O Hf O O Hf Hf Hf O O Hf O O Hf O O Hf O Hf O Ba O Ba O O O Ba La O Ba Ba O O Ba O La", "tags": "10001011111010010011000010101010111011110000100001011100011010100010011012111211221212221212222112122111222112121122222121111112121121222211112211111111111111111", "positions_angstrom": [[0.432, 10.38, 10.255], [2.773, 7.508, 6.24], [5.548, 6.995, 7.044], [3.584, 1.217, 7.985], [2.237, 1.787, 10.355], [3.217, 6.475, 8.751], [10.457, 6.501, 10.31], [0.706, 3.519, 12.676], [3.34, 10.21, 10.16], [4.2, 5.238, 11.266], [7.456, 2.68, 9.501], [2.497, 7.604, 7.84], [1.896, 0.239, 10.937], [8.548, 8.969, 6.082], [0.393, 4.509, 6.819], [1.999, 10.456, 12.472], [6.854, 7.806, 7.556], [10.115, 5.268, 9.182], [3.563, 1.239, 9.568], [2.003, 5.661, 13.764], [9.142, 8.653, 8.653], [6.147, 5.694, 6.283], [2.276, 0.732, 5.853], [8.913, 0.657, 7.62], [0.937, 5.774, 11.323], [10.33, 0.14, 5.475], [7.409, 6.027, 12.851], [8.212, 4.478, 7.526], [5.971, 5.78, 13.621], [4.796, 1.503, 5.703], [6.826, 1.866, 13.111], [2.027, 4.667, 6.773], [3.4, 6.359, 10.352], [5.958, 4.221, 14.1], [4.956, 1.943, 10.014], [0.05, 9.358, 9.073], [5.89, 3.223, 9.561], [9.118, 6.83, 11.187], [4.878, 6.064, 12.443], [10.302, 6.313, 16.296], [6.69, 4.342, 6.983], [7.545, 0.778, 5.359], [4.416, 7.71, 6.088], [2.776, 3.269, 6.363], [3.96, 9.567, 16.937], [5.593, 3.934, 8.126], [2.401, 5.958, 5.805], [9.656, 5.201, 7.634], [9.346, 6.672, 7.024], [4.31, 9.67, 18.568], [8.824, 0.057, 6.087], [1.62, 4.83, 12.485], [8.457, 7.282, 12.64], [0.628, 7.871, 9.726], [1.202, 10.078, 6.18], [2.55, 5.073, 8.261], [4.798, 6.534, 8.405], [7.851, 8.742, 12.692], [5.468, 4.386, 10.61], [6.364, 1.635, 6.116], [8.486, 3.293, 14.487], [6.475, 1.238, 7.698], [6.902, 2.858, 14.422], [3.366, 1.736, 6.47], [7.773, 1.135, 8.682], [0.888, 9.844, 7.771], [9.082, 6.96, 15.5], [8.456, 7.984, 7.348], [6.737, 3.186, 5.871], [3.06, 4.231, 11.802], [7.752, 0.172, 9.908], [1.851, 8.677, 5.587], [1.132, 3.544, 20.153], [4.536, 2.343, 23.999], [1.632, 2.291, 18.505], [8.271, 3.518, 20.342], [9.794, 6.265, 19.073], [2.785, 1.194, 24.423], [9.989, 2.325, 20.352], [3.222, 0.553, 16.858], [2.783, 10.26, 22.896], [6.288, 10.258, 22.894], [0.545, 4.683, 18.503], [4.536, 3.596, 22.417], [6.1, 7.314, 20.37], [6.288, 8.886, 24.364], [9.786, 8.885, 24.375], [8.047, 8.848, 22.413], [5.551, 6.951, 14.639], [2.783, 6.447, 24.424], [6.26, 9.891, 20.754], [4.536, 0.871, 22.608], [9.783, 5.005, 22.9], [8.035, 6.123, 22.604], [6.287, 1.194, 24.422], [0.76, 10.461, 15.167], [7.927, 8.663, 20.251], [4.535, 7.593, 23.996], [4.528, 8.619, 20.381], [1.027, 8.847, 22.413], [8.038, 3.598, 22.416], [2.861, 7.614, 20.098], [6.361, 4.48, 20.722], [3.083, 8.386, 16.372], [1.035, 0.874, 22.607], [2.782, 5.006, 22.902], [4.534, 6.12, 22.61], [9.514, 0.754, 19.15], [8.152, 4.68, 18.654], [6.287, 3.635, 24.37], [1.13, 2.752, 15.806], [8.038, 0.874, 22.604], [7.76, 1.946, 19.292], [4.761, 4.695, 18.717], [1.034, 3.596, 22.42], [2.781, 8.886, 24.364], [6.285, 6.445, 24.423], [8.038, 2.341, 23.998], [6.285, 5.007, 22.899], [4.374, 3.584, 20.316], [4.536, 8.846, 22.413], [9.64, 1.387, 17.167], [4.71, 1.919, 19.182], [6.484, 7.683, 16.202], [9.76, 7.551, 20.615], [2.736, 2.278, 20.731], [9.701, 10.018, 20.741], [8.037, 7.593, 23.995], [2.814, 10.046, 20.774], [9.781, 3.633, 24.374], [2.923, 0.938, 19.288], [1.112, 1.026, 16.761], [1.032, 7.594, 23.997], [2.748, 4.783, 20.676], [9.782, 6.442, 24.425], [9.786, 10.255, 22.898], [9.785, 1.19, 24.425], [1.033, 6.122, 22.609], [1.058, 8.669, 20.169], [8.064, 9.918, 18.656], [8.432, 8.432, 15.85], [6.408, 5.837, 19.018], [2.785, 3.636, 24.375], [1.034, 2.34, 24.002], [7.774, 6.032, 15.774], [6.146, 10.276, 11.707], [8.015, 7.231, 18.68], [1.739, 8.15, 14.227], [0.725, 7.536, 18.578], [5.46, 6.962, 17.639], [9.544, 7.08, 13.873], [2.74, 6.133, 17.759], [9.756, 3.914, 16.476], [5.495, 9.549, 16.277], [8.801, 0.217, 14.735], [8.821, 3.695, 11.957], [0.996, 10.33, 18.755], [9.831, 4.859, 20.748], [2.544, 2.146, 13.865], [6.533, 2.087, 15.788], [6.302, 0.944, 17.87]]}, "run_times": ["melt and quench of 2 cells with the learned potential PET-MAD, 64 runs (161 atoms): 2,527 to 5,559 s each on 4 vCPUs (AMD EPYC, Intel Xeon).", "r²SCAN relaxation, 128 runs (161 atoms): 138 to 1,475 s each on 16 vCPUs (AMD EPYC, Intel Xeon).", "HSE06 single point, 4 runs (161 atoms): 414 to 770 s each on 16 vCPUs (AMD EPYC, Intel Xeon)."]}